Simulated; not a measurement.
{"property": "adsorption energy", "adsorbate": "Mg(EtCp)2", "adsorbate_name": "bis(ethylcyclopentadienyl)magnesium", "adsorbate_formula": "C14H18Mg", "surface": "α-cristobalite SiO₂(101) with 4.9 single silanols per nm²", "series": ["Adsorption of compounds of Mg on α-cristobalite SiO₂(101) with 4.9 single silanols per nm², changing the ligands", "Adsorption of the compounds M(EtCp)2 on α-cristobalite SiO₂(101) with 4.9 single silanols per nm², changing the central atom M", "Adsorption of Mg(EtCp)2 on the metals, nitrides and oxides that meet in selective deposition, changing the surface"], "definition": "The energy of the slab with one adsorbate, less those of the relaxed clean slab and the free adsorbate, so that a negative one means binding. It has no zero-point, thermal or spin–orbit term.", "method": "Plane-wave PAW DFT, with a dipole correction and Gaussian smearing of 0.01 eV, extrapolated to none. r²SCAN+rVV10 relaxed the slabs at a cutoff of 570 eV with the Γ point. rev-vdW-DF2, RPBE-D3, HSE06-D3 and ωB97M-V are self-consistent single points on those structures, at 510 eV (570 for ωB97M-V). D3 is the dftd3 library's, with zero damping for RPBE and Becke–Johnson damping for HSE06. The free adsorbate is in a box, at Γ, relaxed from a conformer that the learned potential OrbMol chose. The DFT code's cutoffs are the middle of a smooth edge, and its single points have its search for lower electronic states. The slab's runs have no spin, and that with the adsorbate was tested for a magnetic state.", "slab": "The slab was cut from the bulk crystal, with two sheets of tetrahedra. Its lowest layers are held at the bulk's places, and their cut bonds are capped with H. Its top was annealed with the learned potential PET-MAD-S 1.6, and r²SCAN+rVV10 then chose among several forms. Its cell has 64 O, 32 Si and 16 H, and one adsorbate on one side, which is 0.61 per nm².", "search": "The learned potential PET-MAD with D3 and another learned potential proposed poses from 240 starts and 48 further moves. DFT took a few steps in 15 trials, and went on to relax 5. The search was for the whole molecule, and didn't look for its reactions, whose products may lie much lower. One of DFT's starts was a structure from a separate study on the same slab. Whichever whole structure was lowest was relaxed further, with a tolerance of 0.005 eV/Å. A further search with PET-MAD, from 80 more starts, let the molecule's ligands slip on its metal, and DFT's trials include its best whole poses. Starts were put in contact, so a barrier may lie between the gas and a structure here.", "known_errors": "Against 14 measured energies of small molecules on hydroxylated silica, r²SCAN+rVV10 failed our check. It missed them by 0.51 eV on average (95% of their mean), mostly binding too strongly, and changes between like cases by 0.30 eV (326%). The other methods' errors in the energies were 83% in rev-vdW-DF2, 78% in RPBE-D3, 101% in HSE06-D3 and 93% in ωB97M-V. All but one of those cases set a powder against the best site of a small patch of glass, which has deep hollows and strained Si. They leave out additions across a Si–O bond, by a rule made after the first results. On quartz, the one crystal, r²SCAN+rVV10's error was 5%. None of those adsorbates had Mg. In 76 adsorptions of molecules on silicon and, less often, its oxide and nitride, mostly weak ones, the mean differences from our values corrected to CCSD(T) were 8% (0.05 eV) for r²SCAN+rVV10, 10% for rev-vdW-DF2, 12% for ωB97M-V, 15% for RPBE-D3 and 17% for HSE06-D3. In 70 random cases, two searches that were at least as thorough as this one differed by over 0.05 eV in five (by up to 1.2 eV, or about 50%), and in a sixth only one of them found a minimum with the molecule whole. So a lower structure is missed in a few per cent or more. In 25 cases, 1.3 to 2 times the area moved the energy by 0.02 eV on average (1%), and 0.19 at most. In 27 cases on nine crystalline faces, a slab half as thick again moved it by 0.01 eV on average (1%) and 0.08 at most, but on rutile TiO₂(110) the thickness moved it by up to 0.3 eV (12%).", "notes": ["A ligand has slipped or loosened, so that 7 of the molecule's 10 Mg–C bonds are still near a normal length."], "doubts": ["Some of these results are doubtful; see the notes after them."], "adsorption_energy_eV": {"r²SCAN+rVV10": -1.01, "rev-vdW-DF2": -0.87, "RPBE-D3": -0.92, "HSE06-D3": -1.08, "ωB97M-V": -1.02}, "agreement": "The 5 functionals agree on the sign. They span 0.21 eV, or 21% of r²SCAN+rVV10's value.", "in_r²SCAN+rVV10": {"geometry": {"about": "A bond here is a distance within 0.4 Å of the sum of two covalent radii, or 0.3 Å with H.", "binding": "Its Mg is bonded to 1 O of the surface. Within the adsorbate 2 Mg–C bonds opened.", "bonds_to_the_surface": {"adsorbate Mg (which had bonds to 10 C) to surface O (which had bonds to 1 H and 1 Si)": {"ang": [2.07], "bond_index_ICOBI": [0.14]}}, "height_of_its_lowest_C_over_the_outermost_O_ang": 0.88, "its_most_changed_bonds_free_and_adsorbed_ang": {"Mg–C": [[2.323, 3.302], [2.315, 3.022], [2.334, 2.909], [2.318, 2.383]], "C–C": [[1.42, 1.434], [1.417, 1.408], [1.524, 1.531], [1.42, 1.414]]}, "largest_move_in_the_slab_but_for_H_ang": {"O": 0.43}, "shortest_distance_to_its_periodic_images_ang": 4.75}, "parts_of_the_energy_eV": {"straining_the_slab": 0.34, "straining_the_adsorbate": 1.03, "between_its_periodic_images_without_the_slab": -0.01, "joining_the_two_in_those_shapes": -2.37}, "rVV10's_term_within_the_whole_eV": -0.6, "bader_charges_e": {"net_on_the_adsorbate's_atoms": 0.12, "at_its_closest_bonds_before_and_after": {"adsorbate Mg (which had bonds to 10 C)": [1.71, 1.72], "surface O (which had bonds to 1 H and 1 Si)": [-1.45, -1.54]}}, "dipole_of_the_free_adsorbate_debye": 0.4, "shift_of_the_vacuum_level_on_adsorption_eV": 0.01, "other_relaxed_structures": [{"binding": "Its Mg is bonded to 1 O of the surface.", "closest_bonds": ["adsorbate Mg (which had bonds to 10 C) to surface O (which had bonds to 1 H and 1 Si), 2.22 Å"], "energy_from_the_same_zero_eV": -0.93}, {"binding": "No atom of it is within bonding distance of the surface, and it has no ordinary hydrogen bond.", "energy_from_the_same_zero_eV": -0.86}], "structure": {"about": "In Å, from the slab's nearest atom, with z along the outward normal.", "cell_ang": [[12.857, 0.0, 0.0], [-2.052, 12.692, 0.0], [0.0, 0.0, 32.0]], "adsorbate": ["Mg 2.78 1.87 1.61", "C 1.82 -1.29 1.60", "C 3.01 -0.95 2.28", "C 4.35 -1.63 2.17", "C 4.30 -3.11 2.54", "C 2.74 0.17 3.10", "C 1.36 0.53 2.92", "C 0.81 -0.39 2.01", "H 1.69 -2.13 0.94", "H 5.06 -1.12 2.83", "H 4.76 -1.52 1.16", "H 5.28 -3.58 2.42", "H 3.99 -3.24 3.57", "H 3.58 -3.65 1.91", "H 3.41 0.58 3.84", "H 0.81 1.25 3.51", "H -0.25 -0.46 1.78", "C 3.87 3.59 2.83", "C 4.40 3.59 1.52", "C 5.83 3.31 1.16", "C 6.23 1.83 1.30", "C 3.32 3.92 0.64", "C 2.15 4.11 1.42", "C 2.50 3.92 2.78", "H 4.44 3.40 3.73", "H 6.03 3.64 0.13", "H 6.49 3.91 1.80", "H 5.64 1.20 0.62", "H 6.06 1.48 2.32", "H 7.28 1.69 1.06", "H 3.37 3.96 -0.44", "H 1.17 4.39 1.04", "H 1.83 4.00 3.62"], "nearest_atoms_of_the_slab": ["H 0.00 0.00 0.00", "H 2.70 -0.14 0.17", "O 3.02 0.76 -0.12", "H 4.20 -3.05 -0.26", "H 4.46 5.97 0.06", "O 3.32 -3.06 -0.65", "O 4.52 2.12 -1.71", "O 5.63 4.50 -2.23", "O 3.24 5.40 -2.56", "O -0.89 3.55 -0.33", "O 6.64 -2.69 -0.28", "O -0.47 0.37 -0.77", "O 8.70 3.38 -0.66", "O 0.77 5.23 -1.66", "H -0.67 2.61 -0.28", "Si 4.74 5.85 -2.14", "Si 5.54 2.94 -2.65", "O 4.82 6.51 -0.66", "O 1.90 2.01 -2.13", "O 7.02 2.33 -2.43", "Si 3.22 1.18 -1.70", "H 7.09 -3.51 -0.06", "H 8.07 6.04 -0.11", "H 9.60 3.49 -0.32", "Si -0.54 4.28 -1.75", "O 5.66 -1.14 -2.11", "O 0.25 -1.82 -2.15", "Si 1.76 6.04 -2.65"]}}, "orbital_levels_from_the_vacuum_eV": {"about": "A thin slab's edges differ from a thick crystal's, and may be those of either face. An empty level within 1.2 eV of the vacuum is left out.", "r²SCAN+rVV10": {"clean_slab_over_the_whole_zone": {"highest_filled": -8.31, "lowest_empty": -1.59}, "free_adsorbate": {"highest_filled": -5.23}, "with_the_adsorbate_on_the_mesh": {"highest_filled": -5.27, "lowest_empty": -1.54, "shares_of_those_on_the_adsorbate": [0.95, 0.13]}}, "HSE06": {"clean_slab_over_the_whole_zone": {"highest_filled": -9.17, "lowest_empty": -1.4}, "free_adsorbate": {"highest_filled": -5.66}, "with_the_adsorbate_on_the_mesh": {"highest_filled": -5.68, "lowest_empty": -1.3, "shares_of_those_on_the_adsorbate": [0.95, 0.19]}}}, "notes_on_the_results": {"doubts": ["It counts as whole, but has 3 Mg–C bonds stretched by over 18%, and so has gone part of the way to a reaction."]}, "runs_below": "They are those on the slab with its adsorbate, and any that ran out of memory. The references' had like inputs, and are left out with their warnings. The first steps were stopped after six on purpose, which the DFT code can call a failure.", "run_times": ["relaxations with a learned potential, and not DFT (145 atoms): 67 s on one shared H100.", "search for poses with the learned potential PET-MAD-S 1.6.0 and D3, 2 runs (145 atoms): 2,267 to 2,403 s each on 16 vCPUs (AMD EPYC).", "r²SCAN+rVV10 first steps from several poses in the DFT code, 4 runs (145 atoms): 441 to 797 s each on 8 vCPUs (AMD EPYC, Intel Xeon).", "r²SCAN+rVV10 relaxation, 7 runs (145 atoms): 162 to 370 s each on 8 vCPUs (AMD EPYC, AMD EPYC 9755, Intel Xeon).", "run in the DFT code that needed more memory, 4 runs: 150 to 728 s each on 8 vCPUs (AMD EPYC, AMD EPYC 9755).", "r²SCAN+rVV10 single point, 3 runs (145 atoms): 101 to 323 s each on 16 vCPUs (AMD EPYC, AMD EPYC 9755).", "rev-vdW-DF2 and RPBE single points (145 atoms): 85 s on 8 vCPUs (AMD EPYC 9755).", "HSE06 single point (145 atoms): 556 s on 8 vCPUs (AMD EPYC 9755).", "ωB97M-V single point (145 atoms): 1,137 s on 16 vCPUs (AMD EPYC 9755)."]}